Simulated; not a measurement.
{"formula": "Cu", "space_group": "Fm-3m", "property": "sound speeds, the Debye temperature, and rough estimates of the thermal conductivity", "method": {"name": "Christoffel's equation for sound, starting from the crystal as relaxed in r²SCAN+D3", "program": "dft", "run_in": "r²SCAN+D3", "by_quantity": ["Debye temperature, longitudinal speed of sound, transverse speed of sound: r²SCAN+D3, from the elastic constants"], "in_general": "The elastic constants, from strained cells in the ground state's own method, give the speeds and the Debye temperature. Cahill's model gives the conductivity of a glass, and Slack's formula a rough one for the crystal, with no scattering calculated and the anharmonicity guessed from Poisson's ratio. In our test on 51 measured crystals, with r²SCAN's elastic constants, Slack's was typically off by a factor of 2.6, either way. The ground state's own program gives the stresses. Our own scripts fit the elastic constants to them, and apply the published formulas."}, "structure": {"cell": {"a": 3.548}, "sites": [["Cu", "4a", 0, 0, 0]], "relaxed_in": "r²SCAN+D3", "starting_structure": "a measured one from the Crystallography Open Database"}, "values": {"longitudinal_sound_speed_of_a_polycrystal_in_km/s": 5.25, "shear_sound_speed_of_a_polycrystal_in_km/s": 2.58, "Debye_mean_of_the_sound_speeds_in_km/s": 2.83, "highest_sound_speed_in_any_direction_in_km/s": 5.73, "lowest_sound_speed_in_any_direction_in_km/s": 1.81, "acoustic_impedance_of_a_polycrystal_in_MRayl": 49.6, "Debye_temperature_from_the_elastic_constants_in_K": 378, "least_lattice_thermal_conductivity_at_300_K_by_Cahill's_model_in_W/(m_K)": 1.02, "lattice_thermal_conductivity_at_300_K_by_Slack's_formula_in_W/(m_K)": null}, "notes_on_the_results": {"notes": ["Sound, from the elastic constants by the DFT code's r²SCAN+D3: in a polycrystal 5.25 km/s lengthwise and 2.58 in shear, from a bulk modulus of 176 GPa, a shear modulus of 62.9 GPa and a density of 9.45 g/cm³. Its acoustic impedance is 49.6 MRayl.", "The three waves' speeds in km/s are 4.80, 3.27 and 3.27 along a. Over all directions they range from 1.81 to 5.73.", "Debye temperature: 378 K, from a mean speed of 2.83 km/s, which is over the single crystal's directions and weights the slowest waves most.", "Cahill's model gives 1.02 W/(m K) at 300 K for the conductivity that its lattice would have as a glass, which is roughly the least that it could have.", "In r²SCAN+D3 it is a metal, whose electrons carry and scatter heat, so Slack's estimate is left out."]}, "run_times": {"this_calculation": ["r²SCAN+D3 relaxation in a fixed cell for the elastic constants, 2 runs (1 atom, 32×32×32 k-mesh, 1 step): 8 to 9 s each on 16 vCPUs (AMD EPYC)."]}}